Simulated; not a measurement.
{"formula": "Y6Pt13Al4", "space_group": "Im-3m", "property": "Raman spectrum", "method": {"name": "harmonic modes at Γ, from force constants by perturbation theory in r²SCAN", "program": "The DFT code, with our own scripts for the modes and their symmetries", "known_error": "In our tests on 8 metals, half of 23 measured Raman lines were met within 2.1%, but three were 13 to 15% off."}, "notes": ["The lines' areas aren't calculated.", "The k-points can move a metal's low modes far: in our tests a denser mesh raised one by half in one metal, and made a large imaginary one real in another.", "The values leave out spin–orbit coupling."], "caution": "Some of these results are doubtful; see the notes after them.", "values": {"lines_allowed_by_symmetry": 8, "strongest_line_cm-1": null, "strongest_line_percent_of_area": null, "strongest_line_efficiency_1e-9_per_cm_per_sr": null, "total_efficiency_1e-9_per_cm_per_sr": null, "lines": [{"frequency_cm-1": 78, "symmetry": "Eg", "kinetic_energy_and_motion": "Pt 93%"}, {"frequency_cm-1": 83, "symmetry": "T2g", "kinetic_energy_and_motion": "Pt 98%"}, {"frequency_cm-1": 99, "symmetry": "A1g", "kinetic_energy_and_motion": "Pt 100%"}, {"frequency_cm-1": 134, "symmetry": "T2g", "kinetic_energy_and_motion": "Y 73%, Pt 27%"}, {"frequency_cm-1": 154, "symmetry": "Eg", "kinetic_energy_and_motion": "Pt 58%, Y 42%"}, {"frequency_cm-1": 161, "symmetry": "T2g", "kinetic_energy_and_motion": "Pt 75%, Y 25%"}, {"frequency_cm-1": 165, "symmetry": "Eg", "kinetic_energy_and_motion": "Y 51%, Pt 49%"}, {"frequency_cm-1": 177, "symmetry": "A1g", "kinetic_energy_and_motion": "Y 100%"}], "optical_modes_by_where_symmetry_allows_them": {"Raman": "2A1g + 3Eg + 3T2g", "infrared": "7T1u", "neither Raman nor infrared": "A2g + 2A2u + 2Eu + 3T1g + 4T2u"}}, "structure": {"cell": {"a": 9.486}, "sites": [["Y", "12e", 0.3005, 0, 0], ["Pt", "2a", 0, 0, 0], ["Pt", "24h", 0, 0.3204, 0.3204], ["Al", "8c", 0.25, 0.25, 0.25]], "relaxed_in": "r²SCAN", "starting_structure": "a measured one from the Crystallography Open Database"}, "ground_state": {"method": "r²SCAN", "program": "dft", "energy_above_hull_meV_per_atom": 0, "magnetic_order": "none"}, "notes_on_the_results": {"notes": ["In r²SCAN the crystal has no gap, so any laser would be in resonance.", "A separate calculation of its harmonic spectrum, by frozen waves, found no imaginary mode at its own wavevectors."]}, "run_times": {"this_property": ["r²SCAN DFPT Γ-point phonons with their ground state (23 atoms, 6×6×6 k-mesh): 42 min on 16 vCPUs (AMD EPYC)."]}}